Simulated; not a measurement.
{"formula": "CaF2", "space_group": "Fm-3m", "property": "the optical frequencies, with the atoms that move in each", "method": {"name": "lattice dynamics at Γ, starting from the crystal as relaxed in r²SCAN+rVV10", "program": "our DFT code", "run_in": "r²SCAN+rVV10", "as_run": ["Our DFT code calculated the vibrations at Γ from displacements in r²SCAN+rVV10, for the relaxed crystal."], "in_general": "The harmonic frequencies at the zone centre of the primitive cell are calculated in the ground state's own method and magnetic order, for a metal or an insulator. They leave out the longitudinal shift, anharmonicity and the rest of the zone, so they can't show that a crystal is stable. Against 15 or more crystals' measurements, r²SCAN's and HSE06's highest frequency was typically 2 or 3% off, more if soft. Our DFT code gives the force constants, or VASP the forces on displaced atoms, from which our own scripts take them. The scripts impose the crystal's symmetry and the acoustic sum rule, and find the modes."}, "notes": ["Our DFT code calculated the vibrations at Γ from displacements in r²SCAN+rVV10, for the relaxed crystal."], "values": {"lowest_optical_vibration_at_Γ_in_cm⁻¹": 272, "highest_vibration_at_Γ_without_the_longitudinal_shift_in_cm⁻¹": 334}, "structure": {"cell": {"a": 5.417}, "sites": [["Ca", "4a", 0, 0, 0], ["F", "8c", 0.25, 0.25, 0.25]], "relaxed_in": "r²SCAN+rVV10", "starting_structure": "a measured one from the Crystallography Open Database"}, "notes_on_the_results": {"notes": ["Optical vibrations at Γ in cm⁻¹, each with the element that has the largest share of its kinetic energy: 272 (×3, 51% F), 334 (×3, 100% F). In a polar crystal these are the transverse frequencies.", "Each element's frequency in cm⁻¹, if one of its atoms moved in every primitive cell, all in step, with the other atoms held, as a root mean square over sites and directions: Ca 189 and F 274. That leaves out the forces between an atom and its own copies, the nearest 3.8 Å away, so an atom that moved alone could be far faster. The root mean square of all the frequencies at Γ, with the three acoustic ones as zero, is 249 cm⁻¹."]}, "run_times": {"this_calculation": ["Our DFT code, r²SCAN+rVV10 finite-difference Γ-point phonons with their ground state (3 atoms, 6×6×6 k-mesh): 84 s on 4 vCPUs (Intel Xeon)."]}}